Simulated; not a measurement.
{"material": "HfSn on AlGaAs₂(110)", "family": "metallic compounds on III–V and II–VI semiconductors", "design": {"semiconductor": "AlGaAs2", "face": "(110)", "contact": "HfSn"}, "name": "HfSn on AlGaAs₂(110)", "semiconductor": "AlGaAs2", "semiconductor_face": "(110)", "contact": "HfSn", "contact_structure": "relaxed from COD 2310242", "contact_space_group": "P2_13", "spin": "none, so any magnetic order is left out", "terminating_element": null, "segregated_element": null, "method": "Periodic cells of alternating semiconductor and contact, each with two interfaces and its own orientation of the contact, which takes the strain. The learned potential PET-MAD chose each cell's endings and arrangement. Our DFT code then relaxed all but the semiconductor's middle in r²SCAN (PAW, 480 eV). A barrier joins r²SCAN's Fermi level to the bulk's HSE06 band edges through the electrostatic potential in that middle, with spin–orbit coupling in the valence edge. It and the interface energy are means of the cell's two interfaces. The interface energy is against the bulk semiconductor and the strained contact, whose strain energy is the learned potential's, at the chemical potentials given, which are in the middle of any range that is left free, and against the pure element for any added atoms. That with no reservoir has each cell at the potentials that favour it least, of those that the two crystals allow with the difference between the two mixed elements held as given. A relaxation has settled once its forces are under 0.12 eV/Å and the next step promises under 0.03 eV, or once they are under 0.35 eV/Å and two steps have gained under 0.03 eV.", "check_against_measurements": {"summary": "This method failed its comparison with measurements on such contacts. Against 47 published barriers of cleanly laid contacts on III–V crystals, nearly all pure metals and two on an antimony-covered face, it was 0.30 eV off (root mean square), and 0.19 eV too low on average. The difference between two contacts on one crystal was 0.22 eV off, which is worse than the 0.17 eV of predicting none, though the difference between two semiconductors under one metal did beat that. These compounds, the ordered alloys and interface energies are unchecked. So these values are this method's, and aren't known to be a real contact's.", "properties": {}}, "notes": ["arsenic's chemical potential is against its layers as r²SCAN relaxed them, which lie much further apart than in grey arsenic", "every interface is clean and at 0 K; the search lets the outer 3 to 4 Å of each crystal mix, which for a reactive metal can take up most or all of the contact, as that may be only 11 Å thick", "the search is short and can miss the lowest arrangement, and the barriers have no image lowering or band bending", "the k-mesh is shifted to leave out the zone's centre, so states at a band's very edge aren't sampled; a negative barrier means that the Fermi level lies in the band, and its size is rough", "VASP supplied the band edges' small steps from the k-mesh to the true extrema, and the spin–orbit shift", "the two mixed elements' chemical potentials differ as the energies of formation of AlAs and GaAs do, or as nearly as the contact allows", "AlGaAs₂ is an ordered crystal, which stands for the alloy with equal parts", "a parent compound's calculated gap is 0.2 to 0.4 eV too narrow, so this crystal's is probably narrower than the real alloy's"], "caution": "Some of these results are doubtful; see the notes after them.", "electron_barrier_eV": 0.83, "hole_barrier_eV": 0.9, "hse06_band_gap_eV": 1.74, "interface_energy_J_per_m2": 0.36, "interface_energy_with_no_reservoir_J_per_m2": 0.79, "values_are": "means over the cells", "cells_without_a_result": 0, "barrier_standard_error_eV": 0.1, "barrier_standard_error_is": "from the 0.14 eV by which such a contact's cells usually scatter", "chemical_potentials_against_the_elements_eV": {"Al": -0.79, "Ga": -0.45, "As": -0.45, "Hf": -0.36, "Sn": -0.36}, "cells": [{"contact_face": "(110)", "contact_strains_percent": [0.6, 0.4], "area_angstrom2": 45.5, "formula": "Al12As28Ga13Hf16Sn14", "electron_barrier_eV": 0.82, "hole_barrier_eV": 0.92, "interface_energy_J_per_m2": 0.3, "k_mesh": [6, 4, 1], "largest_force_eV_per_angstrom": 0.049, "relaxation_settled": true, "thickest_mixed_layer_angstrom": 0.0, "contact_atoms": 30, "contact_atoms_over_3.6_angstrom_from_the_semiconductors": 17, "structure_from_the_learned_potential": {"lattice_angstrom": [[0.0, 5.667, 0.0], [-8.029, 0.0, 0.0], [-1.936, 2.056, 41.368]], "species": ["Hf", "Sn", "Sn", "Sn", "Hf", "Sn", "Hf", "Hf", "As", "Hf", "As", "As", "As", "Ga", "Ga", "Al", "Al", "As", "As", "Ga", "As", "Ga", "As", "Al", "Al", "As", "As", "Ga", "As", "Ga", "As", "Al", "Al", "As", "As", "Ga", "As", "Ga", "As", "Al", "Al", "As", "As", "Ga", "As", "Ga", "As", "As", "As", "Al", "Al", "Ga", "Ga", "As", "As", "As", "Al", "Al", "As", "As", "Ga", "As", "Sn", "Hf", "Sn", "Hf", "Hf", "Hf", "Sn", "Sn", "Sn", "Hf", "Sn", "Hf", "Hf", "Sn", "Hf", "Sn", "Sn", "Hf", "Sn", "Hf", "Hf"], "cartesian_positions_angstrom": [[-5.568, 2.669, -16.123], [-7.918, 4.391, -16.064], [-4.7, 5.442, -15.411], [-2.84, 2.434, -14.9], [-1.923, 5.334, -14.038], [-7.255, 1.227, -14.008], [-6.426, 3.941, -13.324], [-4.576, 1.192, -12.745], [-3.905, 4.151, -12.211], [-1.571, 2.358, -12.331], [-8.485, 4.632, -11.909], [-5.993, 1.49, -10.274], [-2.099, 1.436, -9.929], [-4.036, 5.53, -10.013], [-8.019, 5.815, -9.852], [-5.992, 2.754, -8.117], [-2.023, 2.875, -7.988], [-4.049, 4.214, -7.991], [-7.993, 4.214, -8.017], [-4.015, 0.0, -6.022], [-6.022, 1.422, -6.022], [0.0, 0.0, -6.022], [-2.007, 1.422, -6.022], [-6.022, 2.833, -4.015], [-2.007, 2.833, -4.015], [-4.015, 4.245, -4.015], [0.0, 4.245, -4.015], [-4.015, 0.0, -2.007], [-6.022, 1.422, -2.007], [0.0, 0.0, -2.007], [-2.007, 1.422, -2.007], [-6.022, 2.833, 0.0], [-2.007, 2.833, 0.0], [-4.015, 4.245, 0.0], [0.0, 4.245, 0.0], [-4.015, 0.0, 2.007], [-6.022, 1.422, 2.007], [0.0, 0.0, 2.007], [-2.007, 1.422, 2.007], [-6.022, 2.833, 4.015], [-2.007, 2.833, 4.015], [-4.015, 4.245, 4.015], [0.0, 4.245, 4.015], [-4.015, 0.0, 6.022], [-6.022, 1.422, 6.022], [0.0, 0.0, 6.022], [-2.007, 1.422, 6.022], [-4.022, 4.228, 8.021], [0.001, 4.25, 8.056], [-6.038, 2.829, 8.019], [-1.998, 2.836, 8.026], [-4.018, 5.708, 9.971], [-0.008, 5.65, 10.09], [-1.998, 1.397, 10.027], [-6.037, 1.427, 10.037], [-3.976, 4.279, 11.946], [-5.975, 2.878, 12.009], [-2.069, 2.775, 12.02], [-0.031, 4.179, 12.11], [-5.993, 1.531, 14.005], [-3.282, 5.042, 14.151], [-2.347, 1.803, 14.312], [-0.558, 4.945, 14.65], [-7.934, 2.029, 15.623], [-5.399, 3.704, 15.789], [-4.535, 0.898, 16.153], [-2.573, 3.501, 16.476], [-7.554, 4.831, 17.385], [-1.954, 0.732, 17.556], [-6.545, 1.887, 18.174], [-4.617, 4.846, 18.632], [-3.768, 2.093, 19.395], [-1.363, 3.715, 19.414], [-0.606, 0.82, 20.246], [-6.616, 3.653, 20.518], [-5.858, 0.888, 21.346], [-3.497, 4.852, 21.369], [-2.638, 1.92, 22.101], [-0.678, 4.716, 22.571], [-7.802, 1.964, 23.288], [-5.301, 3.544, 23.322], [-4.596, 0.633, 24.181], [-2.563, 3.539, 24.557]]}, "structure_relaxed_in_r2scan": {"lattice_angstrom": [[0.0, 5.667, 0.0], [-8.029, 0.0, 0.0], [-1.992, 1.905, 41.393]], "species": ["Hf", "Sn", "Sn", "Sn", "Hf", "Sn", "Hf", "Hf", "As", "Hf", "As", "As", "As", "Ga", "Ga", "Al", "Al", "As", "As", "Ga", "As", "Ga", "As", "Al", "Al", "As", "As", "Ga", "As", "Ga", "As", "Al", "Al", "As", "As", "Ga", "As", "Ga", "As", "Al", "Al", "As", "As", "Ga", "As", "Ga", "As", "As", "As", "Al", "Al", "Ga", "Ga", "As", "As", "As", "Al", "Al", "As", "As", "Ga", "As", "Sn", "Hf", "Sn", "Hf", "Hf", "Hf", "Sn", "Sn", "Sn", "Hf", "Sn", "Hf", "Hf", "Sn", "Hf", "Sn", "Sn", "Hf", "Sn", "Hf", "Hf"], "cartesian_positions_angstrom": [[-5.602, 2.606, -16.133], [-7.861, 4.491, -16.068], [-4.69, 5.402, -15.434], [-2.898, 2.518, -14.917], [-1.9, 5.374, -14.073], [-7.344, 1.251, -13.988], [-6.4, 3.943, -13.39], [-4.603, 1.161, -12.795], [-3.869, 4.193, -12.197], [-1.676, 2.414, -12.301], [-8.443, 4.622, -11.954], [-5.982, 1.494, -10.26], [-2.102, 1.4, -9.917], [-4.054, 5.54, -10.018], [-8.004, 5.803, -9.875], [-5.998, 2.75, -8.112], [-2.022, 2.876, -7.997], [-4.052, 4.218, -7.992], [-7.99, 4.216, -8.015], [-4.015, 0.0, -6.022], [-6.022, 1.422, -6.022], [0.0, 0.0, -6.022], [-2.007, 1.422, -6.022], [-6.022, 2.833, -4.015], [-2.007, 2.833, -4.015], [-4.015, 4.245, -4.015], [0.0, 4.245, -4.015], [-4.015, 0.0, -2.007], [-6.022, 1.422, -2.007], [0.0, 0.0, -2.007], [-2.007, 1.422, -2.007], [-6.022, 2.833, 0.0], [-2.007, 2.833, 0.0], [-4.015, 4.245, 0.0], [0.0, 4.245, 0.0], [-4.015, 0.0, 2.007], [-6.022, 1.422, 2.007], [0.0, 0.0, 2.007], [-2.007, 1.422, 2.007], [-6.022, 2.833, 4.015], [-2.007, 2.833, 4.015], [-4.015, 4.245, 4.015], [0.0, 4.245, 4.015], [-4.015, 0.0, 6.022], [-6.022, 1.422, 6.022], [0.0, 0.0, 6.022], [-2.007, 1.422, 6.022], [-4.022, 4.238, 8.017], [0.001, 4.268, 8.054], [-6.04, 2.838, 8.024], [-1.996, 2.845, 8.032], [-4.026, 5.714, 9.972], [-0.001, 5.67, 10.094], [-2.004, 1.402, 10.024], [-6.032, 1.446, 10.039], [-3.994, 4.334, 11.967], [-5.962, 2.874, 12.043], [-2.101, 2.803, 12.011], [-0.031, 4.152, 12.067], [-5.923, 1.426, 13.968], [-3.233, 5.108, 14.167], [-2.361, 1.915, 14.327], [-0.472, 5.011, 14.584], [-7.859, 2.057, 15.531], [-5.365, 3.697, 15.778], [-4.498, 0.91, 16.22], [-2.523, 3.613, 16.443], [-7.548, 4.854, 17.35], [-1.851, 0.845, 17.534], [-6.561, 1.92, 18.159], [-4.643, 4.86, 18.618], [-3.756, 2.084, 19.358], [-1.325, 3.67, 19.376], [-0.593, 0.77, 20.272], [-6.614, 3.652, 20.533], [-5.837, 0.878, 21.335], [-3.527, 4.774, 21.375], [-2.641, 1.872, 22.089], [-0.761, 4.676, 22.581], [-7.817, 1.9, 23.272], [-5.333, 3.466, 23.342], [-4.596, 0.589, 24.172], [-2.624, 3.477, 24.55]]}}, {"contact_face": "(110)", "contact_strains_percent": [0.6, 0.4], "area_angstrom2": 45.5, "formula": "Al10As26Ga12Hf16Sn13", "electron_barrier_eV": 0.85, "hole_barrier_eV": 0.88, "interface_energy_J_per_m2": 0.42, "rough_electron_barriers_at_the_semiconductors_upper_and_lower_faces_from_the_field_in_its_middle_eV": [1.01, 0.69], "k_mesh": [6, 4, 1], "largest_force_eV_per_angstrom": 0.076, "relaxation_settled": true, "thickest_mixed_layer_angstrom": 0.1, "contact_atoms": 29, "contact_atoms_over_3.6_angstrom_from_the_semiconductors": 16, "structure_from_the_learned_potential": {"lattice_angstrom": [[0.0, 5.667, 0.0], [-8.029, 0.0, 0.0], [-3.698, 0.841, 38.272]], "species": ["Sn", "Hf", "Sn", "Sn", "Sn", "Hf", "Hf", "Hf", "As", "As", "As", "As", "Ga", "Ga", "Al", "Al", "As", "As", "Ga", "As", "Ga", "As", "Al", "Al", "As", "As", "Ga", "As", "Ga", "As", "Al", "Al", "As", "As", "Ga", "As", "Ga", "As", "Al", "Al", "As", "As", "Ga", "As", "Ga", "As", "As", "As", "Al", "Al", "Ga", "Ga", "As", "As", "As", "As", "Hf", "Hf", "Sn", "Hf", "Hf", "Sn", "Hf", "Sn", "Sn", "Hf", "Sn", "Hf", "Hf", "Sn", "Hf", "Sn", "Sn", "Hf", "Sn", "Hf", "Hf"], "cartesian_positions_angstrom": [[-4.627, 3.266, -15.314], [-7.056, 4.935, -15.257], [-7.955, 2.153, -14.749], [-1.96, 5.352, -14.119], [-5.134, 0.533, -13.444], [-2.617, 2.362, -13.094], [-5.861, 3.213, -12.464], [-7.902, 0.849, -12.236], [-0.344, 3.807, -12.178], [-3.696, 4.43, -11.871], [-1.994, 1.55, -10.297], [-5.978, 1.527, -10.199], [-3.946, 5.777, -9.896], [-0.068, 5.504, -9.852], [-2.016, 2.776, -8.109], [-6.011, 2.784, -8.07], [-4.007, 4.227, -8.015], [-0.005, 4.156, -7.924], [-4.015, 0.0, -6.022], [-6.022, 1.422, -6.022], [0.0, 0.0, -6.022], [-2.007, 1.422, -6.022], [-6.022, 2.833, -4.015], [-2.007, 2.833, -4.015], [-4.015, 4.245, -4.015], [0.0, 4.245, -4.015], [-4.015, 0.0, -2.007], [-6.022, 1.422, -2.007], [0.0, 0.0, -2.007], [-2.007, 1.422, -2.007], [-6.022, 2.833, 0.0], [-2.007, 2.833, 0.0], [-4.015, 4.245, 0.0], [0.0, 4.245, 0.0], [-4.015, 0.0, 2.007], [-6.022, 1.422, 2.007], [0.0, 0.0, 2.007], [-2.007, 1.422, 2.007], [-6.022, 2.833, 4.015], [-2.007, 2.833, 4.015], [-4.015, 4.245, 4.015], [0.0, 4.245, 4.015], [-4.015, 0.0, 6.022], [-6.022, 1.422, 6.022], [0.0, 0.0, 6.022], [-2.007, 1.422, 6.022], [-4.027, 4.212, 7.957], [-8.024, 4.251, 8.046], [-1.995, 2.86, 8.026], [-6.043, 2.793, 8.08], [-4.127, 5.781, 9.798], [-7.927, 5.691, 10.033], [-2.026, 1.568, 10.163], [-6.034, 1.536, 10.205], [-4.255, 4.061, 11.582], [-7.906, 4.363, 12.218], [-2.177, 5.619, 12.185], [-2.371, 2.733, 12.986], [-5.008, 1.297, 13.1], [-5.66, 4.164, 13.827], [-7.839, 1.06, 14.056], [-0.503, 3.793, 15.078], [-2.734, 5.819, 15.157], [-3.644, 3.03, 15.714], [-5.692, 5.9, 16.208], [-6.452, 3.013, 16.995], [-0.82, 1.265, 17.08], [-1.636, 4.183, 17.876], [-3.641, 1.359, 18.129], [-4.38, 4.121, 19.013], [-6.746, 5.849, 18.995], [-7.569, 3.105, 19.711], [-1.646, 5.912, 20.228], [-2.392, 3.006, 20.893], [-4.877, 1.393, 20.988], [-5.639, 4.336, 21.862], [-7.663, 1.362, 22.034]]}, "structure_relaxed_in_r2scan": {"lattice_angstrom": [[0.0, 5.667, 0.0], [-8.029, 0.0, 0.0], [-3.646, 0.882, 38.31]], "species": ["Sn", "Hf", "Sn", "Sn", "Sn", "Hf", "Hf", "Hf", "As", "As", "As", "As", "Ga", "Ga", "Al", "Al", "As", "As", "Ga", "As", "Ga", "As", "Al", "Al", "As", "As", "Ga", "As", "Ga", "As", "Al", "Al", "As", "As", "Ga", "As", "Ga", "As", "Al", "Al", "As", "As", "Ga", "As", "Ga", "As", "As", "As", "Al", "Al", "Ga", "Ga", "As", "As", "As", "As", "Hf", "Hf", "Sn", "Hf", "Hf", "Sn", "Hf", "Sn", "Sn", "Hf", "Sn", "Hf", "Hf", "Sn", "Hf", "Sn", "Sn", "Hf", "Sn", "Hf", "Hf"], "cartesian_positions_angstrom": [[-4.692, 3.26, -15.26], [-7.046, 4.976, -15.257], [-7.946, 2.206, -14.764], [-1.96, 5.344, -14.144], [-5.128, 0.575, -13.407], [-2.674, 2.346, -13.109], [-5.929, 3.223, -12.42], [-7.94, 0.851, -12.321], [-0.384, 3.821, -12.155], [-3.728, 4.39, -11.828], [-1.987, 1.531, -10.277], [-6.036, 1.539, -10.181], [-3.976, 5.802, -9.904], [-0.047, 5.551, -9.855], [-2.014, 2.782, -8.118], [-6.017, 2.801, -8.064], [-4.011, 4.234, -8.013], [-0.006, 4.175, -7.932], [-4.015, 0.0, -6.022], [-6.022, 1.422, -6.022], [0.0, 0.0, -6.022], [-2.007, 1.422, -6.022], [-6.022, 2.833, -4.015], [-2.007, 2.833, -4.015], [-4.015, 4.245, -4.015], [0.0, 4.245, -4.015], [-4.015, 0.0, -2.007], [-6.022, 1.422, -2.007], [0.0, 0.0, -2.007], [-2.007, 1.422, -2.007], [-6.022, 2.833, 0.0], [-2.007, 2.833, 0.0], [-4.015, 4.245, 0.0], [0.0, 4.245, 0.0], [-4.015, 0.0, 2.007], [-6.022, 1.422, 2.007], [0.0, 0.0, 2.007], [-2.007, 1.422, 2.007], [-6.022, 2.833, 4.015], [-2.007, 2.833, 4.015], [-4.015, 4.245, 4.015], [0.0, 4.245, 4.015], [-4.015, 0.0, 6.022], [-6.022, 1.422, 6.022], [0.0, 0.0, 6.022], [-2.007, 1.422, 6.022], [-4.025, 4.224, 7.967], [-8.024, 4.263, 8.03], [-1.992, 2.872, 8.019], [-6.042, 2.806, 8.078], [-4.125, 5.801, 9.803], [-7.918, 5.661, 10.051], [-1.994, 1.595, 10.154], [-6.043, 1.543, 10.185], [-4.281, 4.119, 11.628], [-7.951, 4.321, 12.208], [-2.184, 5.626, 12.111], [-2.371, 2.778, 13.101], [-5.003, 1.211, 13.096], [-5.728, 4.069, 13.882], [-7.842, 1.002, 14.081], [-0.468, 3.815, 15.181], [-2.717, 5.782, 15.118], [-3.658, 2.969, 15.756], [-5.621, 5.76, 16.249], [-6.435, 2.855, 17.001], [-0.851, 1.205, 17.079], [-1.67, 4.098, 17.925], [-3.657, 1.303, 18.189], [-4.406, 4.073, 19.11], [-6.718, 5.861, 19.012], [-7.528, 3.11, 19.739], [-1.555, 5.871, 20.217], [-2.352, 2.96, 20.91], [-4.862, 1.405, 21.036], [-5.657, 4.333, 21.918], [-7.652, 1.401, 22.074]]}}], "notes_on_the_results": {"notes": ["in cells 1 and 2 the two interfaces together are rich in the semiconductor's anions, as the search could choose among a face's endings and add atoms; a real contact with fewer to draw on could have another barrier", "the search could add or remove atoms at the chemical potentials given, as if from a reservoir, and the interface energy includes what that gained; had the two crystals been their only source, with pure elements left over or the alloy's proportions shifted, the same cells would give 0.79 J/m², or less if those elements reacted in turn"]}, "run_times": ["structure search with the learned potential PET-MAD, 4 runs (77 to 141 atoms): 338 to 620 s each on 16 vCPUs (AMD EPYC, Intel Xeon).", "r²SCAN relaxation in our DFT code, 2 runs (77 to 83 atoms): 80 to 88 s each on 16 vCPUs (AMD EPYC).", "r²SCAN single point in our DFT code (83 atoms): 778 s on 16 vCPUs (AMD EPYC).", "r²SCAN single point in our DFT code (77 atoms): 99 s on 16 vCPUs (AMD EPYC)."]}